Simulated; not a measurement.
{"formula": "Pd2AgAu", "space_group": "R3m", "property": "orbital make-up of the electronic states", "method": {"name": "r²SCAN, with Löwdin's projections of the states", "program": "our DFT code", "known_error": "In our tests on 61 crystals, our DFT code and VASP agreed within 0.05 eV on a centre and 1 point on a share nine times in ten, but another choice of orbitals often changes a share by 10 to 60% of itself, and typically moves a centre by 0.1 eV, or by 0.3 for an early metal's d and 0.7 for a metal's p."}, "notes": ["Our DFT code projects the states on free atoms' orbitals, made orthogonal by Löwdin's method, and our own script averages over energy, so counts and shares are approximate.", "A shell's centre is the mean energy of the middle 80% of its filled states, over all its element's atoms, and its marks are the means around their 10% and 90% points. Its count includes its share of the bonds, so a formally empty shell has one too.", "Energies are from the Fermi level, and states are counted down to −12 eV. A shell may have gaps between its marks, so its centre is a mean and needn't be a level. Weight in a distant band can pull a mark far out, and the centre too.", "Densities of states are of both spins, and are converged to about 5%, except beside narrow peaks and in dips. Those at the Fermi level are averaged over about 0.1 eV, so beside a steep edge they take in its tail.", "The rest of the states lies in shells that aren't named, such as most elements' outer s, or in no orbital, as between the atoms. Most metals' empty p shells aren't projected on, so their neighbours' counts and shares take in part of that weight.", "These states are calculated without spin–orbit coupling, which would split Au 5d."], "structure": {"cell": {"a": 2.834, "c": 27.779}, "sites": [["Pd", "3a", 0, 0, 0], ["Pd", "3a", 0, 0, 0.2528], ["Ag", "3a", 0, 0, 0.5038], ["Au", "3a", 0, 0, 0.7502]], "relaxed_in": "r²SCAN", "starting_structure": "a calculated one from the Materials Project"}, "values": {"filled_shells": {"Pd 4d": {"electrons_per_atom": 9.4, "centre_eV": -2.13, "lower_mark_eV": -4.2, "upper_mark_eV": -0.4}, "Ag 4d": {"electrons_per_atom": 9.9, "centre_eV": -4.46, "lower_mark_eV": -6.0, "upper_mark_eV": -2.7}, "Au 5d": {"electrons_per_atom": 9.7, "centre_eV": -4.22, "lower_mark_eV": -6.2, "upper_mark_eV": -2.0}}, "states_at_the_fermi_level_per_eV_per_atom": 0.7, "mean_states_per_eV_per_atom_in_ranges_from_the_fermi_level": {"−1.5 to 0 eV": 1.34, "−0.3 to 0 eV": 1.32, "0 to 0.3 eV": 0.43, "0 to 1.5 eV": 0.31}, "shares_at_the_fermi_level_percent": {"Pd 4d": 82, "Au 5d": 3, "Ag 4d": 2, "the rest": 14}, "states_at_the_fermi_level_per_eV_per_atom_of_its_element": {"Pd 4d": 1.15, "Ag 4d": 0.044, "Au 5d": 0.083}}, "ground_state": {"method": "r²SCAN", "program": "our DFT code", "energy_above_hull_meV_per_atom": 55, "magnetic_order": "none"}, "notes_on_the_results": {"notes": ["Within 1.5 eV of the Fermi level the density of states, per eV and atom and averaged over about 0.1 eV, is highest (1.63) at −0.25 eV. Within 1.5 eV of the Fermi level it is lowest (0.26) at the upper end of that range.", "The remaining notes are on the crystal's structure and ground state.", "The crystal lies 55 meV per atom above another structure of this formula, one built by analogy with a form of LiPd₂Au, in space group Imma."]}, "run_times": {"this_property": ["Our DFT code, r²SCAN single point with density of states (4 atoms, 14×14×14 k-mesh, 27×27×27 k-mesh for the density of states): 66 s on 16 vCPUs (Intel Xeon)."]}}